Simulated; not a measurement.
{"formula": "Rb6Br5F", "space_group": "C2/m", "property": "Bader charges", "method": {"name": "r²SCAN+rVV10, with Bader's analysis of the density", "program": "our DFT code", "known_error": "In our tests on over 100 crystals, our DFT code's and VASP's mean charges of an element differed by 0.01 e in the median, and by about 0.3 e at most, in perchlorates, where our DFT code's match a calculation with all the electrons."}, "notes": ["A Bader charge is not an oxidation state: in a salt it's usually smaller, and in an alloy it also counts how the atoms share the space.", "Our own script averages the atoms' charges, and gives any maximum of the density on a bond between two like atoms of a non-metal or metalloid to those atoms.", "The remaining notes are on the crystal's structure and ground state.", "The gap of a halide in r²SCAN+rVV10 is typically 25 to 35% too narrow, by our tests."], "structure": {"cell": {"a": 8.159, "b": 14.104, "c": 8.118, "beta": 109.74}, "sites": [["Rb", "4i", 0.28, 0, 0.7324], ["Rb", "8j", 0.2268, 0.3492, 0.7299], ["Br", "2a", 0, 0, 0], ["Br", "4g", 0, 0.3238, 0], ["Br", "4h", 0, 0.1649, 0.5], ["F", "2d", 0, 0.5, 0.5]], "relaxed_in": "r²SCAN+rVV10", "starting_structure": "a calculated one from the Alexandria database"}, "values": {"mean_charges_e": {"Rb": 0.84, "Br": -0.83, "F": -0.89}, "mean_basin_volumes_Å3": {"Rb": 29.2, "Br": 47.4, "F": 22.8}}, "ground_state": {"method": "r²SCAN+rVV10", "program": "our DFT code", "energy_above_hull_meV_per_atom": 43, "magnetic_order": "none"}, "run_times": {"this_property": ["Our DFT code, r²SCAN+rVV10 single point with Bader charges (12 atoms, 100 k-points): 17 s on 16 vCPUs (Intel Xeon)."]}}